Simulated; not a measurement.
{"formula": "CrSi2", "space_group": "P6_222", "property": "relaxed structure and ground state", "method": {"name": "revPBE", "program": "dft", "in_general": "The crystal is relaxed with density functional theory in a plane-wave PAW code, using revPBE, a GGA functional, with spin. DFT starts from a learned potential's guess (PET-MAD or PET-OMat) where that lies near the starting structure, and from the starting structure too where the guess goes far. A few collinear magnetic orders are tried wherever a moment survives, and the relaxation keeps the starting symmetry unless such an order lowers it. All this is at 0 K, for perfectly ordered crystals, without zero-point energy, spin–orbit coupling, a Hubbard U or long-range dispersion forces."}, "structure": {"cell": {"a": 4.425, "c": 6.387}, "sites": [["Cr", "3c", 0.5, 0, 0], ["Si", "6i", 0.1661, 0.3322, 0]], "relaxed_in": "revPBE", "starting_structure": "a measured one from the Crystallography Open Database", "before_relaxation": {"space_group": "P6_222", "cell": {"a": 4.422, "c": 6.351}, "sites": [["Cr", "3c", 0.5, 0, 0], ["Si", "6i", 0.1667, 0.3334, 0]]}}, "values": {"volume_Å3_per_atom": 12.03, "density_g_per_cm3": 4.98, "formation_energy_eV_per_atom": -0.326, "band_gap_eV": 0.36, "least_direct_gap_eV": 0.53, "magnetic_order": "none"}, "measured": ["Measured at an unlisted temperature: a = 4.422 Å and c = 6.351 Å (Arkiv foer Kemi, Mineralogi och Geologi, A 11, 1, 1934; COD 1010033). Cells that old were often given in kX units, and so may be 0.2% too short. The relaxed volume is 0.7% larger. In the measured cell, the relaxed fractional coordinates put every atom within 0.01 Å of its measured place."], "notes_on_the_results": {"notes": ["Relaxed CrSi₂: space group P6_222, 9 atoms in the primitive cell, 12.03 Å³ per atom, 4.98 g/cm³", "Neighbours: Cr has 10 Si (4 at 2.48, 4 at 2.55 and 2 at 2.56 Å) and 4 Cr at 3.07 Å. Si has 5 Si (2 at 2.48, 1 at 2.55 and 2 at 2.56 Å) and 5 Cr (2 at 2.48, 2 at 2.55 and 1 at 2.56 Å).", "Formation energy: −0.326 eV per atom, from antiferromagnetic bcc Cr (space group Im-3m) and Si (space group Fd-3m).", "Magnetism: no moments survive from a start with parallel spins.", "Band gap (revPBE): 0.36 eV, indirect, from L to M. The least direct gap is 0.53 eV, at L."]}, "run_times": {"this_calculation": ["revPBE single point, 3 runs (9 atoms): from 5 s (108 k-points, spin-polarised) to 8 s (486 k-points) on 4 vCPUs (AMD EPYC), summing to 21 s.", "revPBE relaxation (9 atoms, 245 k-points, 5 steps): 5 s on 4 vCPUs (AMD EPYC).", "revPBE single point with band energies, 2 runs (9 atoms, 245 k-points): 6 s (bands at 20 k-points) and 11 s (bands at 111 k-points) on 4 vCPUs (AMD EPYC).", "Together these used 2.9 vCPU-minutes."]}}